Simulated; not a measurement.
{"formula": "Zr2AgGa", "space_group": "Fm-3m", "property": "plasma frequency and Fermi velocity", "method": {"name": "r²SCAN", "program": "The DFT code and BoltzTraP2 26.3.1", "known_error": "In our tests on 28 metals, its plasma frequencies missed the measured ones by 13% in the median and were mostly too high, most of all in the magnets Fe and FeSn, at 1.7 and 2.6 times the measured."}, "notes": ["BoltzTraP2 interpolated the bands from 10660 irreducible k-points. The sums over the Fermi surface are at 300 K, without spin–orbit coupling. The plasma frequency is Drude's, unscreened. All electrons are taken to have one mean free path λ, which isn't calculated. Correlations that make electrons heavier are left out."], "caution": "Some of these results are doubtful; see the notes after them.", "structure": {"cell": {"a": 6.776}, "sites": [["Zr", "8c", 0.25, 0.25, 0.25], ["Ag", "4a", 0, 0, 0], ["Ga", "4b", 0.5, 0.5, 0.5]], "relaxed_in": "r²SCAN", "starting_structure": "a calculated one from the Alexandria database"}, "values": {"plasma_frequency_eV": 1.42, "rms_fermi_velocity_1e5_m_per_s": 2.68, "resistivity_times_mean_free_path_1e-16_ohm_m2": 71.3}, "ground_state": {"method": "r²SCAN", "program": "dft", "energy_above_hull_meV_per_atom": 112, "magnetic_order": "none"}, "notes_on_the_results": {"notes": ["On their own k-mesh, these sums have 0.21 states per eV and atom at the Fermi level.", "In this method it has few carriers, whose number rests on a slight overlap of the bands, so these figures are only rough."]}, "run_times": {"this_property": ["r²SCAN single point with band energies, 10 runs (4 atoms, 8×8×8 k-mesh): from 7 s (bands at 45 k-points) to 14 s (bands at 320 k-points) on 4 vCPUs (Intel Xeon), summing to 1.7 min.", "r²SCAN single point with band energies, 7 runs (4 atoms, 8×8×8 k-mesh): from 9 s (bands at 1,440 k-points) to 23 s (bands at 2,665 k-points) on 16 vCPUs (Intel Xeon), summing to 1.9 min.", "BoltzTraP2, band interpolation and Boltzmann transport, 5 runs (4 atoms, 4 bands): from 4 s (45 irreducible k-points) to 40 s (1,440 irreducible k-points) on 4 vCPUs (AMD EPYC), summing to 63 s.", "BoltzTraP2, band interpolation and Boltzmann transport, 2 runs (4 atoms, 4 bands): 3.9 min (3,864 irreducible k-points) and 23 min (10,660 irreducible k-points) on 32 vCPUs (AMD EPYC).", "Together these used 15 vCPU-hours."]}}